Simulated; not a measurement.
{"formula": "BaYCoMnO5", "space_group": "Cm", "property": "Bader charges", "method": {"name": "r²SCAN+U (U = 2.3 eV on Co and 1.7 eV on Mn), with Bader's analysis of the density", "program": "our DFT code", "known_error": "In our tests on over 100 crystals, our DFT code's and VASP's mean charges of an element differed by 0.01 e in the median, and by about 0.3 e at most, in perchlorates, where our DFT code's match a calculation with all the electrons."}, "notes": ["A Bader charge is not an oxidation state: in a salt it's usually smaller, and in an alloy it also counts how the atoms share the space.", "Our own script averages the atoms' charges, and gives any maximum of the density on a bond between two like atoms of a non-metal or metalloid to those atoms.", "Electrons between the atoms, as in an electride, count as an atom's unless the density has a maximum there.", "The remaining notes are on the crystal's structure and ground state.", "r²SCAN+U can choose the wrong magnetic order, or give one to a crystal that really has none.", "With a U, an order of the d orbitals can distort a crystal far more than it really does."], "caution": "The crystal's structure or ground state is in some doubt; see the notes after the results.", "structure": {"cell": {"a": 7.813, "b": 7.776, "c": 8.54, "beta": 117.19}, "sites": [["Ba", "2a", 0, 0, 0], ["Ba", "2a", 0.4988, 0, 0.0013], ["Y", "2a", 0.2388, 0, 0.4839], ["Y", "2a", 0.7374, 0, 0.4829], ["Co", "4b", 0.3759, 0.2511, 0.2551], ["Mn", "4b", 0.109, 0.25, 0.7244], ["O", "2a", 0.0855, 0, 0.6777], ["O", "2a", 0.3999, 0, 0.3078], ["O", "2a", 0.5855, 0, 0.6773], ["O", "2a", 0.9006, 0, 0.3085], ["O", "4b", 0.1467, 0.2501, 0.303], ["O", "4b", 0.2387, 0.2501, 0.988], ["O", "4b", 0.3341, 0.25, 0.6748]], "relaxed_in": "r²SCAN+U (U = 2.3 eV on Co and 1.7 eV on Mn)", "starting_structure": "a calculated one from the Materials Project"}, "values": {"mean_charges_e": {"Ba": 1.56, "Y": 2.24, "Co": 1.34, "Mn": 1.66, "O": -1.36}, "mean_basin_volumes_Å3": {"Ba": 21.9, "Y": 12.0, "Co": 9.4, "Mn": 9.2, "O": 12.6}}, "ground_state": {"method": "r²SCAN+U", "program": "our DFT code", "energy_above_hull_meV_per_atom": 40, "magnetic_order": "ferrimagnetic", "kind_of_order_is_decided_in_this_method": false}, "notes_on_the_results": {"notes": ["The remaining notes are on the crystal's structure and ground state.", "The crystal's structure is within 0.1 Å of space group P4mm.", "The crystal's relaxation began in space group Fmm2 with 18 atoms in the primitive cell, and didn't keep that symmetry.", "Another structure of this formula, one from the Materials Project in space group P4/nmm, lies 31 meV per atom below the crystal.", "The crystal comes out as a metal with its U, which suits insulators: a U favours moments, and an order of charges or orbitals that would open a gap can be missed."]}, "run_times": {"this_property": ["Our DFT code, r²SCAN+U single point with Bader charges (18 atoms, 432 k-points, spin-polarised): 3.9 min on 16 vCPUs (AMD EPYC)."]}}